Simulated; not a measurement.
{"formula": "Y2Pd3Au2", "space_group": "C2/m", "property": "electric field gradients and quadrupole couplings", "method": {"name": "r²SCAN", "program": "our DFT code", "known_error": "These runs use's own PAW data, which differ from the ground state's."}, "notes": ["The gradients are for atoms at rest. Vzz is the tensor's principal value of largest size. A coupling is the size of eQVzz/h, for the isotope's tabulated quadrupole moment Q (Stone, IAEA, INDC(NDS)-0833, 2021). A site's number counts its element's sites in the structure's order.", "Spin–orbit coupling is left out, which can move the gradients at and beside Au. In our tests it moved some heavy elements' by next to nothing, and Bi's in Bi₂Se₃ by over half."], "caution": "Some of these results are doubtful; see the notes after them.", "structure": {"cell": {"a": 9.583, "b": 4.028, "c": 6.841, "beta": 95.52}, "sites": [["Y", "4i", 0.4176, 0, 0.2598], ["Pd", "2a", 0, 0, 0], ["Pd", "4i", 0.2906, 0, 0.8657], ["Au", "4i", 0.1371, 0, 0.4152]], "relaxed_in": "r²SCAN", "starting_structure": "a calculated one from the Alexandria database"}, "values": {"sites": {"Y": {"Vzz_1e21_V_per_m2": 1.98, "asymmetry": 0.55}, "Pd1": {"Vzz_1e21_V_per_m2": -15.6, "asymmetry": 0.09, "isotope": "105Pd", "quadrupole_coupling_size_MHz": 248, "highest_NQR_line_MHz": 74.4}, "Pd2": {"Vzz_1e21_V_per_m2": 7.8, "asymmetry": 0.12, "isotope": "105Pd", "quadrupole_coupling_size_MHz": 124, "highest_NQR_line_MHz": 37.2}, "Au": {"Vzz_1e21_V_per_m2": -9.75, "asymmetry": 0.48, "Vzz_axis": "at 44° to its shortest bond (to Pd)", "isotope": "197Au", "quadrupole_coupling_size_MHz": 129, "highest_NQR_line_MHz": 66.9}}}, "ground_state": {"method": "r²SCAN", "program": "our DFT code", "energy_above_hull_meV_per_atom": 55, "magnetic_order": "none"}, "notes_on_the_results": {"notes": ["By Löwdin's projections in our DFT code, Au's d orbitals hold 9.64 electrons, and dxy + dx²−y² − (dxz + dyz)/2 − dz² is 0.00, with z along the axis of Vzz. These counts move charge from anions to cations, so they compare only between sites with like neighbours, and to about 0.03 electron. A positive imbalance makes Vzz more positive, but uneven p orbitals, which aren't counted, often outweigh it.", "The gradient at Pd1 and Pd2 is what is left of large parts that cancel. In our repeats of gradients over 0.3 × 10²¹ V/m² that passed our other checks, our DFT code's and VASP's sizes differed by over a quarter at 3 of 36 sites of Pd.", "The gradient at Au is less sure than the known error says. Those of linear gold(I) were 11 to 38% too small, and those of square-planar gold(III) up to 1.9 mm/s off, most of all where the measured one is near zero.", "At Y, Pd1 and Pd2, a coarser mesh of k-points may change the gradient by up to a quarter, or by 0.04 × 10²¹ V/m² where it is small."]}, "run_times": {"this_property": ["Our DFT code, r²SCAN single point with electric field gradients (7 atoms, 3,240 k-points): 41 s on 16 vCPUs (Intel Xeon).", "Our DFT code, r²SCAN single point with electric field gradients on a coarser k-mesh as a check (7 atoms, 1,470 k-points): 58 s on 4 vCPUs (Intel Xeon).", "Our DFT code, r²SCAN single point (7 atoms, 768 k-points): 14 s on 16 vCPUs (AMD EPYC).", "Together these used 19 vCPU-minutes."]}}